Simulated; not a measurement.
{"material": "Pnnm NiSb₂(010) on R3m NiS(11-20)", "family": "joints between two conductors", "design": {"substrate": "NiS", "film": "NiSb2", "fit": 1}, "method": "One abrupt interface between two stoichiometric slabs in vacuum, at 0 K, with the film strained to the substrate. Indices are on the axes of each space group's standard setting. Each crystal was relaxed beforehand in r²SCAN+rVV10 in VASP. The learned potential PET-MAD ranked its faces and endings, and with D3 chose the arrangement, and but for magnetic metals and some other magnets set the film's thinning and inner displacements and each slab's far face, which DFT holds as they are. r²SCAN+rVV10 in our DFT code (PAW, 480 eV, dipole correction) relaxed up to 6 Å on each side of the interface, and the same atoms of each slab alone, for up to three pairs of endings. The values are those of the pair whose joined cell has the lowest energy in that DFT, once their unlike far faces are allowed for. The joined cells have the same atoms, and what one far face costs more than another is taken from single points of the same method, on slabs as wide as one repeat of the ending, which have those far faces, as the potential relaxed them, under the same top.", "check_against_measurements": {"summary": "The works were compared with published values for 30 pairs. The 6 pairs of solid elements, whose values rest on estimated surface energies, were 0.27 J/m² off (root mean square), but the 24 of a metal on a carbide, nitride or boride, mostly measured as liquid drops and then raised by 28% (the median by which the solid metals' calculated surface energies exceed their liquids' measured surface tensions), were 1.3 J/m² too high on average, and their differences hardly beat predicting none (1.15 against 1.26 J/m²). The work functions of 41 faces, nearly all of elements, were 0.31 eV off, and 0.11 eV too low on average. Works between other compounds, and the distance, are unchecked. About a fifth of the library was added after this comparison: most of its magnets, ordered alloys and semimetals, every crystal of over 24 atoms, and those with Pr, Nd or a noble gas.", "properties": {"work of separation": {"bar": "missed, with an error in a change of 1.18 J/m², against a bar of 0.45 and 1.44 for predicting no change", "least_change_taken_as_resolved": "1.45 J/m²"}, "contact potential": {"bar": "missed, with an error in a change of 0.41 eV, against a bar of 0.30 and 0.82 for predicting no change", "least_change_taken_as_resolved": "0.45 eV"}}}, "warnings": ["Nothing tests how far the two crystals would react in time, or whether this interface could be grown. Other faces, endings or oxygen contents can give very different values."], "caution": "Some of these results are doubtful; see the notes after them.", "substrate": {"formula": "NiS", "space_group": "R3m", "lattice_lengths_A": [9.471, 9.471, 3.118], "face": "(11-20)", "cells_in_the_ending": 1, "outer_planes_before_relaxing": "S, Ni at 0.3 Å, NiS at 1.6 Å, Ni at 2.8 Å", "on_the_relaxed_bare_face": "each element's outermost atom lies at a depth of 0.0 Å for S and 0.6 Å for Ni", "bare_work_function_eV": 5.53}, "film": {"formula": "NiSb2", "space_group": "Pnnm", "lattice_lengths_A": [5.172, 6.294, 3.848], "face": "(010)", "cells_in_the_ending": 1, "outer_planes_before_relaxing": "Sb, Ni at 0.9 Å, Sb at 1.8 Å", "on_the_relaxed_bare_face": "each element's outermost atom lies at a depth of 0.0 Å for Sb and 1.1 Å for Ni", "note": "The lattice lengths are the unstrained crystal's, and the bare levels the strained film's.", "bare_work_function_eV": 4.69}, "fit": "6 cells of NiSb₂(010) on 7 of NiS(11-20), with [10-2] along [1-10-7], in 119.3 Å² and 198 atoms; the film is strained by +1.9% and −1.9% in the plane and +0.2% along its normal", "values": {"work_of_separation_J_per_m2": 0.93, "shortest_distance_across_A": 2.15, "contact_potential_eV": -0.84}, "standard_errors": {}, "definitions": {"work_of_separation_J_per_m2": "The energy to part the interface into two relaxed slabs, with the film still strained.", "shortest_distance_across_A": "The shortest distance between an atom of the substrate and one of the film.", "contact_potential_eV": "The film's work function less the substrate's, on the bare faces that join."}, "search": ["the learned potential PET-MAD, with D3's dispersion, relaxed 48 placings of 3 pairs of endings, and has a work of separation of 1.05 J/m² for this one", "NiS ends, before relaxing and in one cell of its face, in S, Ni at 0.3 Å, NiS at 1.6 Å, Ni at 2.8 Å", "NiSb₂ ends, before relaxing and in one cell of its face, in Sb, Ni at 0.9 Å, Sb at 1.8 Å"], "other_endings": ["in the same DFT with NiS ending in Ni, S at 0.3 Å, S at 1.9 Å, Ni at 2.2 Å, which ranks 0.12 J/m² behind: contact potential −0.97 eV and work of separation 0.99 J/m², with a bare work function of 5.66 eV for NiS and Ni–S nearest across (its joined cell's furthest atom, of Ni, moved 1.09 Å; less sure, for a rearranged bare slab)", "in the same DFT with NiS ending in NiS, Ni at 1.2 Å, S at 1.6 Å, which ranks 0.22 J/m² behind: contact potential −0.68 eV and work of separation 0.68 J/m², with a bare work function of 5.37 eV for NiS and Ni–S nearest across (its joined cell's furthest atom, of Ni, moved 1.50 Å; less sure, for a rearranged joined cell)"], "bonding": "shortest distance across 2.15 Å (Ni–S, the film's atom first); contacts within 1.17 times their covalent radii and 0.7 Å of both atoms' shortest: Ni–S 3.4 per nm² at 2.15–2.55 Å, Sb–Ni 5.9 per nm² at 2.54–2.95 Å, Sb–S 4.2 per nm² at 2.59–2.84 Å", "structure": {"cell_A": [[-7.274, 5.468, 0.0], [-7.274, -10.937, 0.0], [0.0, 0.0, 40.32]], "symbols": "S Ni Ni S Ni S S Ni Ni S Ni S S Ni Ni S Ni S S Ni Ni S Ni S S Ni Ni S Ni S S Ni Ni S Ni S S Ni Ni S Ni S S Ni Ni S Ni S S Ni Ni S Ni S S Ni Ni S Ni S S Ni Ni S Ni S S Ni Ni S Ni S S Ni Ni S Ni S S Ni Ni S Ni S S Ni Ni S Ni S S Ni Ni S Ni S S Ni Ni S Ni S S Ni Ni S Ni S S Ni Ni S Ni S S Ni Ni S Ni S S Ni Ni S Ni S Sb Ni Sb Sb Ni Sb Sb Ni Sb Sb Ni Sb Sb Ni Sb Sb Ni Sb Sb Ni Sb Sb Ni Sb Sb Ni Sb Sb Ni Sb Sb Ni Sb Sb Ni Sb Sb Ni Sb Sb Ni Sb Sb Ni Sb Sb Ni Sb Sb Ni Sb Sb Ni Sb Sb Ni Sb Sb Ni Sb Sb Ni Sb Sb Ni Sb Sb Ni Sb Sb Ni Sb", "substrate_atoms": 126, "positions_from_the_learned_potential_A": [[-10.32, -4.79, 7.19], [-9.84, -0.76, 7.82], [-11.55, -4.09, 8.94], [-11.41, -1.93, 8.74], [-9.34, -0.67, 10.29], [-9.97, -4.52, 10.51], [-12.02, -1.81, 12.09], [-10.4, -3.45, 12.44], [-10.4, -1.29, 13.68], [-8.91, -4.57, 13.68], [-10.4, -3.45, 14.93], [-12.03, -1.84, 15.26], [-9.87, -4.38, 17.05], [-9.29, -0.72, 17.18], [-11.64, -3.98, 18.26], [-11.14, -1.88, 18.45], [-9.57, -0.96, 19.72], [-10.21, -5.42, 20.9], [-7.21, -4.79, 7.19], [-6.72, -0.76, 7.82], [-8.43, -4.09, 8.94], [-8.3, -1.93, 8.74], [-6.23, -0.67, 10.29], [-6.85, -4.52, 10.51], [-8.91, -1.81, 12.09], [-7.28, -3.45, 12.44], [-7.28, -1.29, 13.68], [-5.79, -4.57, 13.68], [-7.28, -3.45, 14.93], [-8.9, -1.82, 15.28], [-6.83, -4.59, 16.8], [-6.36, -0.66, 17.1], [-8.06, -4.01, 18.48], [-7.9, -1.87, 18.5], [-6.25, -0.83, 19.58], [-6.89, -4.76, 20.36], [-8.24, 0.68, 7.19], [-7.76, 4.71, 7.82], [-9.47, 1.38, 8.94], [-2.06, -1.93, 8.74], [-7.27, 4.8, 10.29], [-7.89, 0.95, 10.51], [-2.67, -1.81, 12.09], [-8.32, 2.01, 12.44], [-1.04, -1.29, 13.68], [-6.83, 0.89, 13.68], [-8.32, 2.01, 14.93], [-2.65, -1.81, 15.3], [-7.9, 1.03, 16.88], [-7.37, 4.8, 17.16], [-9.41, 1.42, 18.37], [-1.9, -1.9, 18.8], [-7.58, 4.89, 19.67], [-7.88, -0.08, 20.82], [-4.09, -4.79, 7.19], [-3.6, -0.76, 7.82], [-5.32, -4.09, 8.94], [-5.18, -1.93, 8.74], [-3.11, -0.67, 10.29], [-3.74, -4.52, 10.51], [-5.79, -1.81, 12.09], [-4.16, -3.45, 12.44], [-4.16, -1.29, 13.68], [-9.95, 0.89, 13.68], [-4.16, -3.45, 14.93], [-5.8, -1.8, 15.25], [-3.72, -4.62, 16.77], [-3.05, -0.74, 17.22], [-5.23, -4.01, 18.27], [-4.86, -1.86, 18.19], [-3.64, -0.81, 19.71], [-3.68, -4.46, 19.85], [-5.13, 0.68, 7.19], [-11.92, -6.23, 7.82], [-6.36, 1.38, 8.94], [-6.22, 3.53, 8.74], [-11.42, -6.14, 10.29], [-4.78, 0.95, 10.51], [-6.83, 3.65, 12.09], [-5.2, 2.01, 12.44], [-12.47, -6.76, 13.68], [-3.71, 0.89, 13.68], [-5.2, 2.01, 14.93], [-6.83, 3.65, 15.28], [-4.74, 0.87, 16.78], [-11.21, -6.1, 17.06], [-6.26, 1.52, 18.26], [-6.12, 3.67, 18.6], [-11.75, -6.16, 19.55], [-4.96, 1.01, 19.89], [-2.01, 0.68, 7.19], [-8.8, -6.23, 7.82], [-3.24, 1.38, 8.94], [-10.37, -7.4, 8.74], [-8.3, -6.14, 10.29], [-1.66, 0.95, 10.51], [-10.98, -7.28, 12.09], [-9.36, -8.92, 12.44], [-9.36, -6.76, 13.68], [-7.87, -10.04, 13.68], [-9.36, -8.92, 14.93], [-10.96, -7.28, 15.27], [-1.63, 1.01, 16.95], [-8.41, -6.12, 17.24], [-3.23, 1.42, 18.49], [-10.14, -7.33, 18.58], [-8.47, -6.28, 19.77], [-2.09, 0.59, 20.47], [-13.44, -4.79, 7.19], [-5.68, -6.23, 7.82], [-7.4, -9.56, 8.94], [-7.26, -7.4, 8.74], [-5.19, -6.14, 10.29], [-13.09, -4.52, 10.51], [-7.87, -7.28, 12.09], [-6.24, -8.92, 12.44], [-6.24, -6.76, 13.68], [-12.02, -4.57, 13.68], [-6.24, -8.92, 14.93], [-7.88, -7.27, 15.3], [-13.02, -4.72, 16.69], [-5.24, -6.18, 17.1], [-7.12, -9.41, 18.22], [-6.94, -7.26, 18.49], [-5.29, -6.1, 19.57], [-13.13, -4.47, 19.94], [-11.99, -6.68, 33.13], [-13.72, -5.24, 32.03], [-7.33, 3.36, 31.5], [-12.61, -4.77, 29.91], [-8.22, 2.99, 29.06], [-0.19, -0.18, 28.19], [-11.65, -6.56, 26.8], [-13.62, -5.21, 25.92], [-7.11, 3.42, 25.23], [-12.43, -4.78, 23.66], [-8.25, 2.97, 23.12], [-7.36, 5.02, 22.17], [-3.5, 0.62, 33.13], [-5.24, 2.05, 32.03], [-6.12, -0.28, 31.5], [-4.12, 2.52, 29.91], [-7.01, -0.66, 29.06], [-6.25, 1.64, 28.19], [-3.17, 0.7, 26.79], [-5.13, 2.05, 25.95], [-5.99, -0.22, 25.06], [-4.01, 2.43, 23.67], [-7.06, -0.56, 22.85], [-6.31, 1.78, 22.12], [-5.93, -8.5, 33.13], [-7.66, -7.06, 32.03], [-8.54, -9.4, 31.5], [-6.55, -6.59, 29.91], [-2.16, 1.17, 29.06], [-8.67, -7.47, 28.19], [-5.67, -8.39, 26.84], [-7.62, -7.05, 25.94], [-8.33, -9.38, 25.02], [-6.63, -6.58, 23.66], [-2.05, 1.04, 22.72], [-8.58, -7.62, 21.92], [-8.35, -1.21, 33.13], [-10.09, 0.23, 32.03], [-10.97, -2.11, 31.5], [-8.97, 0.7, 29.91], [-11.86, -2.48, 29.06], [-3.82, -5.65, 28.19], [-8.1, -1.07, 26.8], [-10.11, 0.29, 25.94], [-10.84, -2.03, 25.13], [-9.08, 0.74, 23.72], [-11.89, -2.45, 22.94], [-4.06, -5.63, 22.12], [-7.14, -4.85, 33.13], [-8.87, -3.42, 32.03], [-9.76, -5.75, 31.5], [-7.76, -2.95, 29.91], [-10.65, -6.12, 29.06], [-9.89, -3.82, 28.19], [-6.88, -4.72, 26.8], [-8.84, -3.36, 25.89], [-9.57, -5.68, 25.04], [-7.95, -2.87, 23.52], [-10.54, -6.29, 22.84], [-9.98, -2.91, 21.44], [-2.29, -3.03, 33.13], [-4.02, -1.59, 32.03], [-4.91, -3.93, 31.5], [-2.91, -1.13, 29.91], [-5.8, -4.3, 29.06], [-5.04, -2.0, 28.19], [-2.06, -2.9, 26.83], [-4.02, -1.57, 25.89], [-4.85, -3.83, 24.97], [-3.03, -1.2, 23.56], [-6.04, -4.24, 22.65], [-5.17, -1.97, 21.77]], "relaxed_positions_A": [[-10.32, -4.79, 7.19], [-9.84, -0.76, 7.82], [-11.55, -4.09, 8.94], [-11.41, -1.93, 8.74], [-9.34, -0.67, 10.29], [-9.97, -4.52, 10.51], [-12.02, -1.81, 12.09], [-10.4, -3.45, 12.44], [-10.4, -1.29, 13.68], [-8.91, -4.57, 13.68], [-10.4, -3.45, 14.93], [-12.03, -1.84, 15.27], [-9.9, -4.42, 17.04], [-9.35, -0.71, 17.18], [-11.64, -3.99, 18.28], [-11.14, -1.87, 18.5], [-9.59, -0.92, 19.79], [-10.19, -5.43, 20.92], [-7.21, -4.79, 7.19], [-6.72, -0.76, 7.82], [-8.43, -4.09, 8.94], [-8.3, -1.93, 8.74], [-6.23, -0.67, 10.29], [-6.85, -4.52, 10.51], [-8.91, -1.81, 12.09], [-7.28, -3.45, 12.44], [-7.28, -1.29, 13.68], [-5.79, -4.57, 13.68], [-7.28, -3.45, 14.93], [-8.9, -1.82, 15.29], [-6.83, -4.6, 16.78], [-6.34, -0.67, 17.11], [-8.1, -4.0, 18.43], [-7.92, -1.85, 18.47], [-6.24, -0.84, 19.57], [-6.93, -4.72, 20.34], [-8.24, 0.68, 7.19], [-7.76, 4.71, 7.82], [-9.47, 1.38, 8.94], [-2.06, -1.93, 8.74], [-7.27, 4.8, 10.29], [-7.89, 0.95, 10.51], [-2.67, -1.81, 12.09], [-8.32, 2.01, 12.44], [-1.04, -1.29, 13.68], [-6.83, 0.89, 13.68], [-8.32, 2.01, 14.93], [-2.65, -1.82, 15.31], [-7.91, 1.0, 16.88], [-7.36, 4.82, 17.13], [-9.39, 1.42, 18.39], [-1.9, -1.91, 18.86], [-7.53, 4.9, 19.66], [-7.84, -0.11, 20.84], [-4.09, -4.79, 7.19], [-3.6, -0.76, 7.82], [-5.32, -4.09, 8.94], [-5.18, -1.93, 8.74], [-3.11, -0.67, 10.29], [-3.74, -4.52, 10.51], [-5.79, -1.81, 12.09], [-4.16, -3.45, 12.44], [-4.16, -1.29, 13.68], [-9.95, 0.89, 13.68], [-4.16, -3.45, 14.93], [-5.8, -1.8, 15.25], [-3.73, -4.63, 16.76], [-3.05, -0.74, 17.24], [-5.25, -4.0, 18.26], [-4.84, -1.85, 18.21], [-3.63, -0.8, 19.73], [-3.68, -4.41, 19.85], [-5.13, 0.68, 7.19], [-11.92, -6.23, 7.82], [-6.36, 1.38, 8.94], [-6.22, 3.53, 8.74], [-11.42, -6.14, 10.29], [-4.78, 0.95, 10.51], [-6.83, 3.65, 12.09], [-5.2, 2.01, 12.44], [-12.47, -6.76, 13.68], [-3.71, 0.89, 13.68], [-5.2, 2.01, 14.93], [-6.83, 3.65, 15.27], [-4.75, 0.88, 16.78], [-11.33, -6.12, 17.09], [-6.28, 1.52, 18.24], [-6.09, 3.67, 18.53], [-11.75, -6.16, 19.59], [-4.97, 1.02, 19.92], [-2.01, 0.68, 7.19], [-8.8, -6.23, 7.82], [-3.24, 1.38, 8.94], [-10.37, -7.4, 8.74], [-8.3, -6.14, 10.29], [-1.66, 0.95, 10.51], [-10.98, -7.28, 12.09], [-9.36, -8.92, 12.44], [-9.36, -6.76, 13.68], [-7.87, -10.04, 13.68], [-9.36, -8.92, 14.93], [-10.96, -7.28, 15.28], [-1.63, 0.99, 16.95], [-8.42, -6.13, 17.24], [-3.2, 1.43, 18.5], [-10.14, -7.32, 18.6], [-8.46, -6.27, 19.76], [-2.07, 0.6, 20.46], [-13.44, -4.79, 7.19], [-5.68, -6.23, 7.82], [-7.4, -9.56, 8.94], [-7.26, -7.4, 8.74], [-5.19, -6.14, 10.29], [-13.09, -4.52, 10.51], [-7.87, -7.28, 12.09], [-6.24, -8.92, 12.44], [-6.24, -6.76, 13.68], [-12.02, -4.57, 13.68], [-6.24, -8.92, 14.93], [-7.88, -7.28, 15.3], [-13.04, -4.68, 16.69], [-5.25, -6.18, 17.11], [-7.14, -9.41, 18.23], [-6.93, -7.26, 18.47], [-5.3, -6.06, 19.59], [-13.15, -4.45, 19.98], [-12.01, -6.69, 33.15], [-13.74, -5.25, 32.05], [-7.35, 3.35, 31.52], [-12.63, -4.78, 29.92], [-8.24, 2.98, 29.08], [-0.21, -0.19, 28.21], [-11.65, -6.57, 26.81], [-13.62, -5.23, 25.96], [-7.12, 3.41, 25.22], [-12.41, -4.82, 23.71], [-8.25, 2.95, 23.11], [-7.35, 5.03, 22.19], [-3.53, 0.6, 33.15], [-5.26, 2.04, 32.05], [-6.14, -0.29, 31.52], [-4.14, 2.51, 29.92], [-7.03, -0.67, 29.08], [-6.27, 1.63, 28.21], [-3.17, 0.7, 26.8], [-5.14, 2.04, 25.97], [-5.99, -0.25, 25.1], [-4.01, 2.41, 23.69], [-7.06, -0.59, 22.87], [-6.32, 1.73, 22.15], [-5.95, -8.51, 33.15], [-7.68, -7.07, 32.05], [-8.56, -9.41, 31.52], [-6.57, -6.61, 29.92], [-2.18, 1.16, 29.08], [-8.69, -7.48, 28.21], [-5.67, -8.4, 26.86], [-7.62, -7.05, 25.96], [-8.31, -9.38, 25.04], [-6.6, -6.6, 23.7], [-2.04, 1.06, 22.75], [-8.54, -7.63, 21.89], [-8.37, -1.22, 33.15], [-10.11, 0.22, 32.05], [-10.99, -2.12, 31.52], [-8.99, 0.68, 29.92], [-11.88, -2.49, 29.08], [-3.84, -5.66, 28.21], [-8.1, -1.08, 26.84], [-10.11, 0.27, 25.96], [-10.83, -2.05, 25.16], [-9.09, 0.71, 23.73], [-11.9, -2.48, 22.99], [-4.06, -5.7, 22.07], [-7.16, -4.87, 33.15], [-8.89, -3.43, 32.05], [-9.78, -5.76, 31.52], [-7.78, -2.96, 29.92], [-10.67, -6.14, 29.08], [-9.91, -3.84, 28.21], [-6.87, -4.73, 26.81], [-8.84, -3.39, 25.94], [-9.55, -5.7, 25.05], [-7.93, -2.9, 23.57], [-10.54, -6.33, 22.84], [-9.98, -2.91, 21.48], [-2.31, -3.04, 33.15], [-4.04, -1.61, 32.05], [-4.93, -3.94, 31.52], [-2.93, -1.14, 29.92], [-5.82, -4.31, 29.08], [-5.06, -2.01, 28.21], [-2.06, -2.91, 26.84], [-4.02, -1.58, 25.92], [-4.83, -3.84, 24.98], [-3.03, -1.19, 23.59], [-6.02, -4.27, 22.68], [-5.15, -1.99, 21.76]], "largest_force_eV_per_A": 0.021}, "notes_on_the_results": {"warnings": ["The joined cell has rearranged, moving an atom of S in NiS by 1.3 Å, and another search could end elsewhere.", "The crystals have begun to react or mix, and the values include that. These atoms have lost at least half of their shortest bonds to their own crystal, and are bonded to the other: 2 S of NiS (from Ni to Ni).", "The comparison with measurements ranked the pairs of endings by their works of separation less the learned potential's costs of cutting their faces, and wasn't repeated with this ranking."]}, "run_times": ["structure search with the learned potential PET-MAD and D3 (198 atoms): 450 s on 16 vCPUs (AMD EPYC).", "r²SCAN+rVV10 relaxation of a slab in our DFT code, 7 runs (72 to 198 atoms): 66 to 955 s each on 16 vCPUs (AMD EPYC, Intel Xeon).", "r²SCAN+rVV10 single point of a slab in our DFT code, 3 runs (198 atoms): 293 to 388 s each on 60 vCPUs (AMD EPYC).", "r²SCAN+rVV10 single point of a slab in our DFT code, 4 runs (72 to 126 atoms): 118 to 220 s each on 16 vCPUs (AMD EPYC, Intel Xeon).", "r²SCAN+rVV10 single points of two or three slabs that differ in their far faces, for the ranking, in our DFT code, 2 runs (18 to 24 atoms): 62 to 122 s each on 16 vCPUs (Intel Xeon)."]}